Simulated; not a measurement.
{"series": "Core levels of the products of the adsorption of the compounds MF4 on bare W(110)", "what_changes": "the central atom M", "about": "These values are gathered from the members' own records, and the series may have further members that aren't given here. A pair of members is compared in the methods that have both. The methods disagree on it if two put it in opposite orders, each by more than any stated margin, and it's otherwise too close to tell if one is within that margin. Signs are counted likewise. A percentage is null where the mean size is within the margin. Agreement between methods doesn't show that they're right.", "quantities": [{"quantity": "shift of the named atom's line from the free molecule's, in eV", "methods_and_checks": ["Plane-wave PAW DFT in VASP 6.6.1, as the difference of total energies with and without a core hole, corrected on a surface for the hole's periodic images. Each functional takes the same structure, which r²SCAN+rVV10 in our DFT code relaxed, mostly from a learned potential's proposal. Each element's binding energies are tied to one measured line, so the functionals' agreement on their size shows little, and it's their changes between members that test them. The runs have a frozen core, and on our test molecules r²SCAN's 2p shifts of Al, Si, P and S were on average 6 to 7% larger than all-electron PySCF's, by up to 0.6 eV, and some metals' were off by as large a share or more. A small shift whose initial- and final-state parts nearly cancel can be off by a larger one. A member with unlike atoms of an element gives the sort that its note names. Unless the quantity names an element, that atom can be of another element from one member to the next, as the one that binds comes first. Outside metals each face has its own zero, its vacuum level, so a change of binding energy between faces includes that of their potentials, and spectra wouldn't show it as it stands. Members can differ in their site and coverage, and their own records have the known errors."], "members": [{"member": "SiF4", "note": "2p3/2 of Si in F3Si, bonded to 3 F, and to W of the surface; counted from free SiF4's Si bonded to 4 F; its sort is unchecked against measurements", "r²SCAN": -5.17, "RPBE": -5.13, "PBEsol": -4.96}, {"member": "SF4", "note": "2p3/2 of S, bonded to 4 W of the surface; counted from free SF4's S bonded to 4 F; its sort is unchecked against measurements", "r²SCAN": -10.59, "RPBE": -10.33, "PBEsol": -10.08}], "agreement": {"margin": 0.1, "all methods": {"on_each_member's_sign": {"agree": 2, "disagree": 0}, "on_each_pair's_order": {"agree": 1, "disagree": 0}}, "RPBE against r²SCAN": {"on_each_member's_sign": {"agree": 2, "disagree": 0}, "on_each_pair's_order": {"agree": 1, "disagree": 0}, "mean_difference": 0.15, "mean_absolute_difference_as_percent_of_the_mean_size": 1.9, "mean_absolute_difference_in_changes_between_members_as_percent_of_their_mean_size": 4.1}, "PBEsol against r²SCAN": {"on_each_member's_sign": {"agree": 2, "disagree": 0}, "on_each_pair's_order": {"agree": 1, "disagree": 0}, "mean_difference": 0.36, "mean_absolute_difference_as_percent_of_the_mean_size": 4.6, "mean_absolute_difference_in_changes_between_members_as_percent_of_their_mean_size": 5.5}}}, {"quantity": "F 1s binding energy from the Fermi level, in eV", "methods_and_checks": ["Plane-wave PAW DFT in VASP 6.6.1, as the difference of total energies with and without a core hole, corrected on a surface for the hole's periodic images. Each functional takes the same structure, which r²SCAN+rVV10 in our DFT code relaxed, mostly from a learned potential's proposal. Each element's binding energies are tied to one measured line, so the functionals' agreement on their size shows little, and it's their changes between members that test them. The runs have a frozen core, and on our test molecules r²SCAN's 2p shifts of Al, Si, P and S were on average 6 to 7% larger than all-electron PySCF's, by up to 0.6 eV, and some metals' were off by as large a share or more. A small shift whose initial- and final-state parts nearly cancel can be off by a larger one. A member with unlike atoms of an element gives the sort that its note names. Unless the quantity names an element, that atom can be of another element from one member to the next, as the one that binds comes first. Outside metals each face has its own zero, its vacuum level, so a change of binding energy between faces includes that of their potentials, and spectra wouldn't show it as it stands. Members can differ in their site and coverage, and their own records have the known errors."], "members": [{"member": "SiF4", "note": "1s of F, bonded to 2 W of the surface; its sort is unchecked against measurements", "r²SCAN": 684.18, "RPBE": 684.21, "PBEsol": 684.32}, {"member": "SF4", "note": "1s of F, bonded to 3 W of the surface; its sort is unchecked against measurements", "r²SCAN": 684.94, "RPBE": 684.9, "PBEsol": 685.01}], "agreement": {"margin": 0.1, "all methods": {"on_each_member's_sign": {"agree": 2, "disagree": 0}, "on_each_pair's_order": {"agree": 1, "disagree": 0}}, "RPBE against r²SCAN": {"on_each_member's_sign": {"agree": 2, "disagree": 0}, "on_each_pair's_order": {"agree": 1, "disagree": 0}, "mean_difference": -0.005, "mean_absolute_difference_as_percent_of_the_mean_size": 0.0, "mean_absolute_difference_in_changes_between_members_as_percent_of_their_mean_size": 9.2}, "PBEsol against r²SCAN": {"on_each_member's_sign": {"agree": 2, "disagree": 0}, "on_each_pair's_order": {"agree": 1, "disagree": 0}, "mean_difference": 0.105, "mean_absolute_difference_as_percent_of_the_mean_size": 0.0, "mean_absolute_difference_in_changes_between_members_as_percent_of_their_mean_size": 9.2}}}, {"quantity": "shift from the substrate's own line, of a surface atom that the species has changed, in eV", "methods_and_checks": ["Plane-wave PAW DFT in VASP 6.6.1, as the difference of total energies with and without a core hole, corrected on a surface for the hole's periodic images. Each functional takes the same structure, which r²SCAN+rVV10 in our DFT code relaxed, mostly from a learned potential's proposal. Each element's binding energies are tied to one measured line, so the functionals' agreement on their size shows little, and it's their changes between members that test them. The runs have a frozen core, and on our test molecules r²SCAN's 2p shifts of Al, Si, P and S were on average 6 to 7% larger than all-electron PySCF's, by up to 0.6 eV, and some metals' were off by as large a share or more. A small shift whose initial- and final-state parts nearly cancel can be off by a larger one. A member with unlike atoms of an element gives the sort that its note names. Unless the quantity names an element, that atom can be of another element from one member to the next, as the one that binds comes first. Outside metals each face has its own zero, its vacuum level, so a change of binding energy between faces includes that of their potentials, and spectra wouldn't show it as it stands. Members can differ in their site and coverage, and their own records have the known errors."], "members": [{"member": "SiF4", "note": "4f7/2 of surface W bonded to 10 W, and to F of the species; its sort is unchecked against measurements", "r²SCAN": -0.03, "RPBE": -0.02, "PBEsol": -0.01}, {"member": "SF4", "note": "4f7/2 of surface W bonded to 10 W, and to 2 F of the species; its sort is unchecked against measurements", "r²SCAN": 0.13, "RPBE": 0.12, "PBEsol": 0.13}], "agreement": {"margin": 0.1, "all methods": {"on_each_member's_sign": {"agree": 1, "disagree": 0, "too_close_to_tell": 1}, "on_each_pair's_order": {"agree": 1, "disagree": 0}}, "RPBE against r²SCAN": {"on_each_member's_sign": {"agree": 1, "disagree": 0, "too_close_to_tell": 1}, "on_each_pair's_order": {"agree": 1, "disagree": 0}, "mean_difference": 0.0, "mean_absolute_difference_as_percent_of_the_mean_size": null, "mean_absolute_difference_in_changes_between_members_as_percent_of_their_mean_size": 12.5}, "PBEsol against r²SCAN": {"on_each_member's_sign": {"agree": 1, "disagree": 0, "too_close_to_tell": 1}, "on_each_pair's_order": {"agree": 1, "disagree": 0}, "mean_difference": 0.01, "mean_absolute_difference_as_percent_of_the_mean_size": null, "mean_absolute_difference_in_changes_between_members_as_percent_of_their_mean_size": 12.5}}}]}